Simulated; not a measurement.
{"material": "P-6m2 TaN(10-11) on Pm-3m TiRe(111)", "family": "joints between two conductors", "design": {"substrate": "TiRe", "film": "TaN P-6m2", "fit": 1}, "method": "One abrupt interface between two stoichiometric slabs in vacuum, at 0 K, with the film strained to the substrate. Indices are on the axes of each space group's standard setting. Each crystal was relaxed beforehand in r²SCAN+rVV10 in VASP. The learned potential PET-MAD ranked its faces and endings, and with D3 chose the arrangement, and but for magnetic metals and some other magnets set the film's thinning and inner displacements and each slab's far face, which DFT holds as they are. r²SCAN+rVV10 in our DFT code (PAW, 480 eV, dipole correction) relaxed up to 6 Å on each side of the interface, and the same atoms of each slab alone, for up to three pairs of endings. The values are those of the pair with the highest work of separation less the cost of its two cuts, which is the potential's less what the bare slabs gain in DFT.", "check_against_measurements": {"summary": "The works were compared with published values for 30 pairs. The 6 pairs of solid elements, whose values rest on estimated surface energies, were 0.27 J/m² off (root mean square), but the 24 of a metal on a carbide, nitride or boride, mostly measured as liquid drops and then raised by 28% (the median by which the solid metals' calculated surface energies exceed their liquids' measured surface tensions), were 1.3 J/m² too high on average, and their differences hardly beat predicting none (1.15 against 1.26 J/m²). The work functions of 41 faces, nearly all of elements, were 0.31 eV off, and 0.11 eV too low on average. Works between other compounds, and the distance, are unchecked. About a fifth of the library was added after this comparison: most of its magnets, ordered alloys and semimetals, every crystal of over 24 atoms, and those with Pr, Nd or a noble gas.", "properties": {"work of separation": {"bar": "missed, with an error in a change of 1.18 J/m², against a bar of 0.45 and 1.44 for predicting no change", "least_change_taken_as_resolved": "1.45 J/m²"}, "contact potential": {"bar": "missed, with an error in a change of 0.41 eV, against a bar of 0.30 and 0.82 for predicting no change", "least_change_taken_as_resolved": "0.45 eV"}}}, "warnings": ["Nothing tests how far the two crystals would react in time, or whether this interface could be grown. Other faces, endings or oxygen contents can give very different values."], "substrate": {"formula": "TiRe", "space_group": "Pm-3m", "lattice_lengths_A": [3.097, 3.097, 3.097], "face": "(111)", "cells_in_the_ending": 1, "outer_planes_before_relaxing": "Re, Ti at 0.9 Å, Re at 1.8 Å, Ti at 2.7 Å", "on_the_relaxed_bare_face": "each element's outermost atom lies at a depth of 0.0 Å for Re and 0.6 Å for Ti", "bare_work_function_eV": 4.47}, "film": {"formula": "TaN", "space_group": "P-6m2", "lattice_lengths_A": [2.931, 2.931, 2.881], "face": "(10-11)", "cells_in_the_ending": 1, "outer_planes_before_relaxing": "Ta, N at 0.3 Å, Ta at 1.9 Å, N at 2.2 Å", "on_the_relaxed_bare_face": "each element's outermost atom lies at a depth of 0.0 Å for Ta and 0.4 Å for N", "note": "The lattice lengths are the unstrained crystal's, and the bare levels the strained film's.", "bare_work_function_eV": 4.4}, "fit": "6 cells of TaN(10-11) on 4 of TiRe(111), with [10-1-2] along [1-21], in 66.4 Å² and 140 atoms; the film is strained by −0.4% and −1.2% in the plane and +0.6% along its normal", "values": {"work_of_separation_J_per_m2": 5.16, "shortest_distance_across_A": 2.06, "contact_potential_eV": -0.08}, "standard_errors": {}, "definitions": {"work_of_separation_J_per_m2": "The energy to part the interface into two relaxed slabs, with the film still strained.", "shortest_distance_across_A": "The shortest distance between an atom of the substrate and one of the film.", "contact_potential_eV": "The film's work function less the substrate's, on the bare faces that join."}, "search": ["the learned potential PET-MAD, with D3's dispersion, relaxed 32 placings of 2 pairs of endings, and has a work of separation of 5.63 J/m² for this one", "TiRe ends, before relaxing and in one cell of its face, in Re, Ti at 0.9 Å, Re at 1.8 Å, Ti at 2.7 Å", "TaN ends, before relaxing and in one cell of its face, in Ta, N at 0.3 Å, Ta at 1.9 Å, N at 2.2 Å"], "other_endings": ["in the same DFT with TiRe ending in Ti, Re at 0.9 Å, Ti at 1.8 Å, Re at 2.7 Å, which ranks 0.36 J/m² behind: contact potential +0.64 eV and work of separation 4.85 J/m², with a bare work function of 3.76 eV for TiRe and N–Ti nearest across (its joined cell's furthest atom, of Ti, moved 0.21 Å)"], "bonding": "shortest distance across 2.06 Å (N–Re, the film's atom first); contacts within 1.17 times their covalent radii and 0.7 Å of both atoms' shortest: N–Re 7.5 per nm² at 2.06–2.47 Å, Ta–Re 16.6 per nm² at 2.63–3.32 Å, Ta–Ti 10.5 per nm² at 2.73–3.29 Å", "structure": {"cell_A": [[0.0, 7.586, 0.0], [-8.759, 0.0, 0.0], [0.0, 0.0, 38.4]], "symbols": "Ti Re Ti Re Ti Re Ti Re Ti Re Ti Re Ti Re Ti Re Ti Re Ti Re Ti Re Ti Re Ti Re Ti Re Ti Re Ti Re Ti Re Ti Re Ti Re Ti Re Ti Re Ti Re Ti Re Ti Re Ti Re Ti Re Ti Re Ti Re N Ta N Ta N Ta N Ta N Ta N Ta N Ta N Ta N Ta N Ta N Ta N Ta N Ta N Ta N Ta N Ta N Ta N Ta N Ta N Ta N Ta N Ta N Ta N Ta N Ta N Ta N Ta N Ta N Ta N Ta N Ta N Ta N Ta N Ta N Ta N Ta N Ta N Ta N Ta N Ta N Ta N Ta", "substrate_atoms": 56, "positions_from_the_learned_potential_A": [[-4.38, 2.52, 6.8], [-2.19, 1.26, 7.68], [-4.38, 0.0, 8.48], [-4.38, 2.53, 9.34], [-2.19, 1.27, 10.28], [-4.38, 0.0, 11.16], [-4.38, 2.53, 12.04], [-2.19, 1.26, 12.93], [-4.4, 0.01, 13.83], [-4.39, 2.53, 14.73], [-2.19, 1.26, 15.51], [-4.36, 0.01, 16.6], [-4.28, 2.52, 17.35], [-2.18, 1.19, 18.16], [-6.57, 6.32, 6.8], [-4.38, 5.05, 7.68], [-6.57, 3.79, 8.48], [-6.57, 6.32, 9.34], [-4.38, 5.06, 10.28], [-6.57, 3.79, 11.16], [-6.57, 6.32, 12.04], [-4.38, 5.06, 12.93], [-6.57, 3.79, 13.86], [-6.57, 6.33, 14.77], [-4.38, 5.06, 15.55], [-6.57, 3.76, 16.78], [-6.57, 6.34, 17.33], [-4.27, 5.1, 18.2], [-8.76, 2.52, 6.8], [-6.57, 1.26, 7.68], [-8.76, 0.0, 8.48], [-8.76, 2.53, 9.34], [-6.57, 1.27, 10.28], [-0.0, 0.0, 11.16], [-8.76, 2.53, 12.04], [-6.57, 1.26, 12.93], [-8.74, 0.01, 13.83], [-8.75, 2.53, 14.73], [-6.57, 1.28, 15.66], [-0.01, 0.01, 16.6], [-0.1, 2.52, 17.35], [-6.57, 1.49, 18.38], [-2.19, 6.32, 6.8], [-8.76, 5.05, 7.68], [-2.19, 3.79, 8.48], [-2.19, 6.32, 9.34], [-8.76, 5.06, 10.28], [-2.19, 3.79, 11.16], [-2.19, 6.32, 12.04], [-8.76, 5.06, 12.93], [-2.19, 3.79, 13.81], [-2.19, 6.31, 14.67], [-8.75, 5.06, 15.55], [-2.19, 3.79, 16.54], [-2.19, 6.32, 17.3], [-0.11, 5.1, 18.2], [-3.65, 2.51, 31.6], [-2.19, 1.01, 31.35], [-3.65, 0.45, 29.77], [-3.65, 2.61, 29.47], [-2.19, 2.1, 27.84], [-3.65, 0.49, 27.55], [-2.19, 7.56, 25.96], [-2.19, 2.15, 25.64], [-3.64, 1.65, 24.05], [-2.19, 0.04, 23.71], [-2.19, 3.34, 22.12], [-3.65, 1.71, 21.78], [-2.19, 1.32, 20.25], [-0.65, 7.2, 19.76], [-5.11, 6.3, 31.6], [-3.65, 4.8, 31.35], [-5.11, 4.24, 29.77], [-5.11, 6.41, 29.47], [-3.65, 5.89, 27.84], [-5.11, 4.28, 27.55], [-3.65, 3.77, 25.96], [-3.65, 5.94, 25.64], [-5.1, 5.44, 24.08], [-3.64, 3.82, 23.72], [-3.64, 7.13, 22.13], [-5.09, 5.47, 21.87], [-3.68, 5.06, 20.25], [-2.19, 3.44, 19.64], [-6.57, 2.51, 31.6], [-5.11, 1.01, 31.35], [-6.57, 0.45, 29.77], [-6.57, 2.61, 29.47], [-5.11, 2.1, 27.84], [-6.57, 0.49, 27.55], [-5.11, 7.56, 25.96], [-5.11, 2.15, 25.64], [-6.57, 1.64, 24.08], [-5.1, 0.03, 23.74], [-5.1, 3.3, 22.18], [-6.57, 1.66, 21.85], [-5.2, 1.18, 20.26], [-3.72, 7.2, 19.76], [-8.03, 6.3, 31.6], [-6.57, 4.8, 31.35], [-8.03, 4.24, 29.77], [-8.03, 6.41, 29.47], [-6.57, 5.89, 27.84], [-8.03, 4.28, 27.55], [-6.57, 3.77, 25.96], [-6.57, 5.94, 25.64], [-8.04, 5.44, 24.08], [-6.57, 3.81, 23.75], [-6.57, 7.09, 22.2], [-8.05, 5.47, 21.87], [-6.57, 4.94, 20.46], [-5.18, 3.36, 19.94], [-0.73, 2.51, 31.6], [-8.03, 1.01, 31.35], [-0.73, 0.45, 29.77], [-0.73, 2.61, 29.47], [-8.03, 2.1, 27.84], [-0.73, 0.49, 27.55], [-8.03, 7.56, 25.96], [-8.03, 2.15, 25.64], [-0.74, 1.65, 24.05], [-8.04, 0.03, 23.74], [-8.04, 3.3, 22.19], [-0.73, 1.71, 21.78], [-7.94, 1.18, 20.26], [-6.57, 6.99, 20.02], [-2.19, 6.3, 31.6], [-0.73, 4.8, 31.35], [-2.19, 4.24, 29.77], [-2.19, 6.41, 29.47], [-0.73, 5.89, 27.84], [-2.19, 4.28, 27.55], [-0.73, 3.77, 25.96], [-0.73, 5.94, 25.64], [-2.19, 5.45, 24.05], [-0.74, 3.82, 23.72], [-0.73, 7.13, 22.13], [-2.19, 5.52, 21.76], [-0.7, 5.06, 20.25], [-7.95, 3.36, 19.94]], "relaxed_positions_A": [[-4.38, 2.52, 6.8], [-2.19, 1.26, 7.68], [-4.38, 0.0, 8.48], [-4.38, 2.53, 9.34], [-2.19, 1.27, 10.28], [-4.38, 0.0, 11.16], [-4.38, 2.53, 12.04], [-2.19, 1.26, 12.93], [-4.39, 0.0, 13.82], [-4.39, 2.54, 14.73], [-2.19, 1.25, 15.5], [-4.37, 0.01, 16.64], [-4.23, 2.5, 17.34], [-2.19, 1.17, 18.2], [-6.57, 6.32, 6.8], [-4.38, 5.05, 7.68], [-6.57, 3.79, 8.48], [-6.57, 6.32, 9.34], [-4.38, 5.06, 10.28], [-6.57, 3.79, 11.16], [-6.57, 6.32, 12.04], [-4.38, 5.06, 12.93], [-6.57, 3.78, 13.84], [-6.57, 6.32, 14.76], [-4.37, 5.07, 15.55], [-6.57, 3.7, 16.81], [-6.57, 6.31, 17.33], [-4.25, 5.06, 18.21], [-8.76, 2.52, 6.8], [-6.57, 1.26, 7.68], [-8.76, 0.0, 8.48], [-8.76, 2.53, 9.34], [-6.57, 1.27, 10.28], [0.0, 0.0, 11.16], [-8.76, 2.53, 12.04], [-6.57, 1.26, 12.93], [-8.74, 0.0, 13.82], [-8.75, 2.54, 14.73], [-6.57, 1.26, 15.62], [-0.01, 0.01, 16.64], [-0.15, 2.5, 17.34], [-6.57, 1.57, 18.29], [-2.19, 6.32, 6.8], [-8.76, 5.05, 7.68], [-2.19, 3.79, 8.48], [-2.19, 6.32, 9.34], [-8.76, 5.06, 10.28], [-2.19, 3.79, 11.16], [-2.19, 6.32, 12.04], [-8.76, 5.06, 12.93], [-2.19, 3.79, 13.8], [-2.19, 6.33, 14.7], [-8.77, 5.07, 15.55], [-2.19, 3.82, 16.58], [-2.19, 6.3, 17.35], [-0.12, 5.06, 18.21], [-3.65, 2.5, 31.62], [-2.18, 1.0, 31.38], [-3.65, 0.43, 29.79], [-3.65, 2.6, 29.49], [-2.19, 2.09, 27.86], [-3.65, 0.48, 27.57], [-2.19, 7.55, 25.98], [-2.19, 2.14, 25.67], [-3.64, 1.63, 24.06], [-2.19, 0.01, 23.74], [-2.19, 3.31, 22.12], [-3.65, 1.68, 21.81], [-2.19, 1.22, 20.26], [-0.67, 7.15, 19.86], [-5.11, 6.29, 31.62], [-3.64, 4.79, 31.38], [-5.11, 4.23, 29.79], [-5.11, 6.4, 29.49], [-3.65, 5.88, 27.86], [-5.11, 4.27, 27.57], [-3.65, 3.76, 25.98], [-3.65, 5.93, 25.67], [-5.1, 5.42, 24.08], [-3.64, 3.8, 23.75], [-3.64, 7.09, 22.14], [-5.1, 5.44, 21.87], [-3.67, 4.99, 20.25], [-2.19, 3.39, 19.77], [-6.57, 2.5, 31.62], [-5.1, 1.0, 31.38], [-6.57, 0.43, 29.79], [-6.57, 2.6, 29.49], [-5.11, 2.09, 27.86], [-6.57, 0.48, 27.57], [-5.11, 7.55, 25.98], [-5.11, 2.14, 25.67], [-6.57, 1.62, 24.08], [-5.1, 0.01, 23.76], [-5.1, 3.27, 22.19], [-6.57, 1.64, 21.86], [-5.18, 1.13, 20.29], [-3.71, 7.15, 19.86], [-8.03, 6.29, 31.62], [-6.56, 4.79, 31.38], [-8.03, 4.23, 29.79], [-8.03, 6.4, 29.49], [-6.57, 5.88, 27.86], [-8.03, 4.27, 27.57], [-6.57, 3.76, 25.98], [-6.57, 5.93, 25.67], [-8.03, 5.42, 24.08], [-6.57, 3.79, 23.77], [-6.57, 7.06, 22.19], [-8.04, 5.44, 21.87], [-6.57, 4.9, 20.45], [-5.18, 3.32, 19.95], [-0.73, 2.5, 31.62], [-8.02, 1.0, 31.38], [-0.73, 0.43, 29.79], [-0.73, 2.6, 29.49], [-8.03, 2.09, 27.86], [-0.73, 0.48, 27.57], [-8.03, 7.55, 25.98], [-8.03, 2.14, 25.67], [-0.74, 1.63, 24.06], [-8.04, 0.01, 23.76], [-8.04, 3.27, 22.19], [-0.73, 1.68, 21.81], [-7.96, 1.13, 20.29], [-6.57, 6.99, 19.97], [-2.19, 6.29, 31.62], [-0.72, 4.79, 31.38], [-2.19, 4.23, 29.79], [-2.19, 6.4, 29.49], [-0.73, 5.88, 27.86], [-2.19, 4.27, 27.57], [-0.73, 3.76, 25.98], [-0.73, 5.93, 25.67], [-2.19, 5.42, 24.06], [-0.74, 3.8, 23.75], [-0.73, 7.09, 22.14], [-2.19, 5.48, 21.8], [-0.71, 4.99, 20.25], [-7.96, 3.32, 19.95]], "largest_force_eV_per_A": 0.078}, "run_times": ["structure search with the learned potential PET-MAD and D3 (140 atoms): 269 s on 16 vCPUs (AMD EPYC).", "r²SCAN+rVV10 relaxation of a slab in our DFT code, 5 runs (56 to 140 atoms): 47 to 524 s each on 16 vCPUs (AMD EPYC, Intel Xeon).", "r²SCAN+rVV10 single point of a slab in our DFT code, 5 runs (56 to 140 atoms): 26 to 344 s each on 16 vCPUs (AMD EPYC)."]}